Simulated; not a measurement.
{"formula": "Ru2InSn", "space_group": "P4/mmm", "property": "Mössbauer parameters", "of": {"nucleus": "119Sn"}, "method": {"name": "r²SCAN", "program": "dft", "known_error": "In our tests its isomer shifts missed 27 measured ones by 0.12 mm/s on average, and its splittings were typically a quarter off, and too large for tin(II)."}, "notes": ["The parameters are for atoms at rest. Velocities are for the γ ray of 23.87 keV. The splitting has the sign of eQVzz, for the excited level's tabulated quadrupole moment Q of −132 mb (Stone, IAEA, INDC(NDS)-0833, 2021).", "The isomer shift is against CaSnO₃ or SnO₂, from the density at the nucleus by a straight line that is fitted to the measured shifts of 27 sites. How well it ranks similar crystals hasn't been tested.", "Spin–orbit coupling is left out, which can move the gradients at and beside In and Sn. In our tests it moved some heavy elements' by next to nothing, and Bi's in Bi₂Se₃ by over half."], "structure": {"cell": {"a": 3.194, "c": 6.415}, "sites": [["Ru", "2g", 0, 0, 0.2587], ["In", "1c", 0.5, 0.5, 0], ["Sn", "1d", 0.5, 0.5, 0.5]], "relaxed_in": "r²SCAN", "starting_structure": "a calculated one from the Alexandria database"}, "values": {"sites": {"Sn": {"isomer_shift_mm_per_s": 1.19, "quadrupole_splitting_mm_per_s": 0.15, "Vzz_1e21_V_per_m2": -1.85, "asymmetry": 0, "Vzz_axis": "along c"}}}, "ground_state": {"method": "r²SCAN", "program": "dft", "energy_above_hull_meV_per_atom": 63, "magnetic_order": "none"}, "notes_on_the_results": {"notes": ["By Löwdin's projections, Sn's valence shell holds 1.15 s and 2.55 p electrons, of which the p orbital along the axis of Vzz holds 0.86 electrons, and the two across it 0.84 each on average. These counts move charge from anions to cations, so they compare only between sites with like neighbours, and to about 0.03 electron. In our tests an imbalance of under 0.2 electron followed the gradient poorly. In a few test crystals an s electron was worth about +3.6 mm/s of shift, and a p electron −0.4."]}, "run_times": {"this_property": ["r²SCAN single point with electric field gradients (4 atoms, 15,000 k-points): 16 s on 16 vCPUs (Intel Xeon).", "r²SCAN single point with electric field gradients (4 atoms, 5,832 k-points): 21 s on 4 vCPUs (Intel Xeon).", "r²SCAN single point (4 atoms, 3,150 k-points): 25 s on 4 vCPUs (Intel Xeon).", "Together these used 7.3 vCPU-minutes."]}}